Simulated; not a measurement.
{"formula": "Cs2LiCrS4", "space_group": "Fddd", "property": "plasma frequency and Fermi velocity", "method": {"name": "r²SCAN+rVV10", "program": "The DFT code and BoltzTraP2 26.3.1", "known_error": "In our tests on 28 metals, its plasma frequencies missed the measured ones by 13% in the median and were mostly too high, most of all in the magnets Fe and FeSn, at 1.7 and 2.6 times the measured."}, "notes": ["BoltzTraP2 interpolated the bands from 237 irreducible k-points. The sums over the Fermi surface are at 300 K, without spin–orbit coupling. The plasma frequency is Drude's, unscreened. All electrons are taken to have one mean free path λ, which isn't calculated. Correlations that make electrons heavier are left out.", "These are the figures of the magnetic order that is given, and can change much with that order.", "The remaining notes are on the crystal's structure and ground state.", "Without a U, r²SCAN+rVV10 can turn an insulating sulfide or selenide with moments into a metal, as r²SCAN did GaV₄S₈ in our tests, though most such metals had no gap in HSE06 either.", "r²SCAN+rVV10 can give a metal moments that are too large, or that the real one lacks, and can choose the wrong order."], "structure": {"origin_choice": 2, "cell": {"a": 5.738, "b": 13.416, "c": 24.109}, "sites": [["Cs", "16g", 0.125, 0.125, 0.3003], ["Li", "8a", 0.125, 0.125, 0.125], ["Cr", "8b", 0.125, 0.125, 0.625], ["S", "32h", 0.0925, 0.2838, 0.8249]], "relaxed_in": "r²SCAN+rVV10", "starting_structure": "a calculated one from the Alexandria database"}, "values": {"plasma_frequency_eV": 0.9, "rms_fermi_velocity_1e5_m_per_s": 1.34, "resistivity_times_mean_free_path_1e-16_ohm_m2": 90.0, "lowest_plasma_frequency_eV": 0.53, "highest_plasma_frequency_eV": 1.32, "resistivity_times_mean_free_path_along_best_axis_1e-16_ohm_m2": 46.8, "resistivity_times_mean_free_path_along_worst_axis_1e-16_ohm_m2": 202, "spin_polarisation_of_current_percent": 100}, "ground_state": {"method": "r²SCAN+rVV10", "program": "dft", "energy_above_hull_meV_per_atom": 66, "magnetic_order": "ferromagnetic"}, "notes_on_the_results": {"notes": ["The plasma frequency is 1.32 eV along a, 0.62 along b and 0.53 along c, with a root mean square of 0.90.", "The resistivity times λ is 46.8 × 10⁻¹⁶ Ω m² along a, 143 along b and 202 along c, with a harmonic mean of 90.0.", "The mean plasma frequency is 0.90 eV for the majority spin and 0.00 eV for the minority spin, which add in squares. In these sums the two spins have 0.50 and 0.00 states per eV and atom. With one relaxation time, the current's spin polarisation is 100%, in favour of the majority spin."]}, "run_times": {"this_property": ["r²SCAN+rVV10 single point with band energies, 5 runs (16 atoms, 240 k-points, spin-polarised): from 39 s (bands at 42 k-points) to 71 s (bands at 320 k-points) on 16 vCPUs (Intel Xeon), summing to 4.8 min.", "BoltzTraP2, band interpolation and Boltzmann transport, 3 runs (16 atoms, 4 bands): from 2 s (42 irreducible k-points) to 2 s (237 irreducible k-points) on 4 vCPUs (Intel Xeon), summing to 6 s.", "Together these used 77 vCPU-minutes."]}}